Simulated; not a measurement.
{"formula": "MgNiRuP2", "space_group": "I-4m2", "property": "electric field gradients and quadrupole couplings", "method": {"name": "r²SCAN", "program": "our DFT code", "known_error": "In our tests on 74 crystals, none a known magnet or with a U, 83 quadrupole couplings lay typically 10% from the measured ones, but small ones can be far off, and in four salts with nearly degenerate d orbitals Fe's Mössbauer splittings were mostly 1.6 to 3 times too large."}, "notes": ["The gradients are for atoms at rest. Vzz is the tensor's principal value of largest size. A coupling is the size of eQVzz/h, for the isotope's tabulated quadrupole moment Q (Stone, IAEA, INDC(NDS)-0833, 2021).", "The gradient at Ni is less sure than the known error says. In our repeats of gradients over 0.3 × 10²¹ V/m² that passed our other checks, our DFT code's and VASP's sizes differed by over a quarter at 17 of 48 sites of Ni and 12 of 44 of Ir, against 4% of all others.", "The gradients are those of the magnetic state, whose order, uneven filling of the orbitals or slight distortion can give a site a gradient or an asymmetry that the structure's symmetry forbids. Where it makes a site's atoms differ, the largest is given. An NQR line leaves out the hyperfine field of that order, which would split it."], "caution": "Some of these results are doubtful; see the notes after them.", "values": {"sites": {"Mg": {"Vzz_1e21_V_per_m2": -0.48, "asymmetry": 0.0, "Vzz_axis": "along c", "isotope": "25Mg", "quadrupole_coupling_size_MHz": 2.32, "highest_NQR_line_MHz": 0.697}, "Ni": {"Vzz_1e21_V_per_m2": -1.74, "asymmetry": 0.0, "isotope": "61Ni", "quadrupole_coupling_size_MHz": 6.83, "highest_NQR_line_MHz": 3.41}, "Ru": {"Vzz_1e21_V_per_m2": -2.27, "asymmetry": 0.0, "isotope": "101Ru", "quadrupole_coupling_size_MHz": 25.2, "highest_NQR_line_MHz": 7.56}, "P": {"Vzz_1e21_V_per_m2": -2.01, "asymmetry": 0.61}}}, "structure": {"cell": {"a": 3.887, "c": 9.207}, "sites": [["Mg", "2a", 0, 0, 0], ["Ni", "2c", 0, 0.5, 0.25], ["Ru", "2d", 0, 0.5, 0.75], ["P", "4e", 0, 0, 0.3818]], "relaxed_in": "r²SCAN", "starting_structure": "a calculated one from the Open Quantum Materials Database"}, "ground_state": {"method": "r²SCAN", "program": "our DFT code", "energy_above_hull_meV_per_atom": 77, "magnetic_order": "antiferromagnetic", "kind_of_order_is_decided_in_this_method": false}, "notes_on_the_results": {"notes": ["At Ni, Ru and P, a coarser mesh of k-points may change the gradient by up to a quarter, or by 0.04 × 10²¹ V/m² where it is small.", "The remaining notes are on the crystal's structure and ground state.", "The magnetic order is undecided, since the lowest states are too close to rank with confidence. Only some starts reach its moments, and DFT often gives such a metal moments that the real one lacks, so this one's may not be real."]}, "run_times": {"this_property": ["Our DFT code, r²SCAN single point with electric field gradients, 2 runs (10 atoms, spin-polarised): 32 s (1,280 k-points) and 47 s (2,700 k-points) on 16 vCPUs (AMD EPYC)."]}}